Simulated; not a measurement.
{"formula": "Ni2RuRh2", "space_group": "P-3m1", "property": "magnetic ground state among collinear orders", "method": {"name": "r²SCAN", "program": "dft", "known_error": "On metals of V to Ni other than oxides and halides in our tests, it told rightly whether a magnet has a net moment or is an antiferromagnet in 82 of 96, made strong magnets' net moments 14% too large on average, and gave moments to 13 of 22 that have no magnetic order. Its competing phases and elements may have used any of our builds. Put on one zero, their energies agreed within 0.13 meV per atom in nine of ten, but about one magnetic run in fifty ended in another state."}, "notes": ["The moments are spins alone, and a site's is that within a sphere whose radius is about 0.4 of its atom's shortest bond.", "Plain r²SCAN's moments in the antiferromagnetic metals that we tested were about right where the measured ones are large, but 1 to 2 μB too high where those are about 2 μB or less. Plain r²SCAN also gives moments, small or large, to many metals that have no magnetic order."], "caution": "Some of these results are doubtful; see the notes after them.", "structure": {"cell": {"a": 2.638, "c": 10.491}, "sites": [["Ni", "2d", "1/3", "2/3", 0.4082], ["Ru", "1a", 0, 0, 0], ["Rh", "2d", "1/3", "2/3", 0.7927]], "relaxed_in": "r²SCAN", "starting_structure": "a calculated one from the Alexandria database"}, "values": {"magnetic_order": "antiferromagnetic", "kind_of_order_is_decided_in_this_method": true, "net_moment_μB_per_formula_unit": 0.0, "site_moments_μB": {"Ni": [0.85, -0.85], "Rh": [0.23, -0.23]}, "list_of_orders": [{"order": "the ground state's order (spins opposed in none of the Ni–Ni pairs at 2.46 Å and all at 8.69 Å)", "energy_meV_per_magnetic_atom": -6.0}, {"order": "parallel spins", "energy_meV_per_magnetic_atom": 0}, {"order": "spins opposed in 1/6 of the Ni–Ni pairs at 2.46 Å and 1/6 at 8.69 Å", "energy_meV_per_magnetic_atom": 27}, {"order": "spins opposed in 1/6 of the Ni–Ni pairs at 2.46 Å and 5/6 at 8.69 Å", "energy_meV_per_magnetic_atom": 28}, {"order": "spins opposed in all of the Ni–Ni pairs at 2.46 Å and all at 8.69 Å (0.7 μB on Ni)", "energy_meV_per_magnetic_atom": 38}]}, "ground_state": {"method": "r²SCAN", "program": "dft", "energy_above_hull_meV_per_atom": 98}, "notes_on_the_results": {"notes": ["By their coarse meshes of k-points, the list's energies can be several meV off.", "Spins are parallel out to 8.29 Å, and opposed in 1/3 of the Ni–Ni pairs at 8.70 Å and in all at 9.09 Å. The spins form (001) layers 1.9 to 8.6 Å apart, two up and two down.", "This is the lowest state found from 12 collinear starts. The list's distances and energies, per Ni, are from rougher runs with fewer k-points, on the structure relaxed from parallel spins. With the two compared states relaxed and with the full k-points, this state lies 6.9 meV per Ni below parallel spins. The list leaves out further states, from +44 up."]}}